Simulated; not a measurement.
{"formula": "CaSbF5", "space_group": "Cc", "property": "spontaneous polarisation and its reversal", "method": {"name": "r²SCAN, by the Berry phase along a path from a relaxed non-polar structure, at 0 K", "program": "The DFT code, with our own scripts for that structure, the path, the branch and the barrier", "known_error": "In our tests on 22 ferroelectric phases, the polarisation at 0 K was typically 28% from the one measured at finite temperature and usually too high, by half or more in all five with barriers under 5 meV per atom. At worst it was 6.6 times the measured one in SrBi₂Ta₂O₉ and 3.5 times in Sn₂P₂S₆, or 1.9 and 2.3 times other published values, which we took up only after seeing those misses. No measurement tests the barrier or the field."}, "notes": ["The polarisation is the change from the reference, a non-polar structure halfway to the reversed crystal, on the one branch that the Berry phase follows over 7 points of a path from there to the crystal, which are interpolated and not relaxed. It is the charge that this route carries, and one that moves other atoms, or turns whole molecules, can give another size or the opposite sign.", "The components add as vectors along the cell's oblique axes, and so aren't projections.", "The reference was relaxed with its symmetry held, and is given with its own axes, origin and order of sites.", "The ideal field comes from the path's steepest slope of the energy against the polarisation, with the whole crystal turning over at once. Real crystals switch at far lower fields, by moving the walls between domains, if they don't break down first.", "Of three far references that were found, DFT was given only the two that a learned potential, PET-OMat, chose after relaxing each itself. No value here is the potential's.", "References were sought only in the crystal's primitive cell. An antipolar order that needs a larger cell wasn't tried, and could lie far lower, even below the crystal.", "The values leave out spin–orbit coupling.", "The remaining notes are on the crystal's structure and ground state.", "The gap of a halide in r²SCAN is typically 25 to 35% too narrow, by our tests."], "caution": "Some of these results are doubtful; see the notes after them.", "values": {"spontaneous_polarisation_μC_per_cm2": 29.8, "switching_barrier_upper_bound_meV_per_atom": 78.9, "polar_well_depth_upper_bound_meV_per_atom": 18.9, "ideal_switching_field_upper_bound_MV_per_cm": 92.4, "its_components_along_the_axes_μC_per_cm2": {"a": 3.8, "c": 30.8}, "quanta_between_branches_μC_per_cm2": {"a": 58.4, "c": 58.2}, "shifts_along_the_polarisation_Å": {"Ca": 0.05, "Sb": 0.23, "F1": 0.05, "F2": 0.76, "F3": 0.44, "F4": -0.93, "F5": -0.33}, "reference_band_gap_eV": 4.88, "reference_energy_above_the_crystal_meV_per_atom": 18.9, "reference_structure": {"space_group": "C2/c", "cell": {"a": 9.04, "b": 7.195, "c": 8.346, "beta": 112.12}, "sites": [["Ca", "4a", 0, 0, 0], ["Sb", "4e", 0, 0.4986, 0.25], ["F", "4e", 0, 0.0827, 0.25], ["F", "8f", 0.0341, 0.3128, 0.5939], ["F", "8f", 0.2349, 0.4407, 0.8951]]}}, "structure": {"cell": {"a": 8.476, "b": 6.852, "c": 8.442, "beta": 108.54}, "sites": [["Ca", "4a", 0, 0.0042, 0], ["Sb", "4a", 0.013, 0.4555, 0.7748], ["F", "4a", 0.0238, 0.122, 0.7554], ["F", "4a", 0.2315, 0.4984, 0.9799], ["F", "4a", 0.2615, 0.0773, 0.1513], ["F", "4a", 0.4439, 0.1603, 0.4585], ["F", "4a", 0.4496, 0.2151, 0.8579]], "relaxed_in": "r²SCAN", "starting_structure": "a calculated one from the Alexandria database"}, "ground_state": {"method": "r²SCAN", "program": "dft", "energy_above_hull_meV_per_atom": 61, "magnetic_order": "none"}, "notes_on_the_results": {"notes": ["The shifts of the crystal's sites run from the reference to the crystal, and are measured from the mean of the F atoms. The largest shift in any direction is 1.06 Å, of F.", "The path has a hump, 42% of the way from the crystal to the reference. It may be far smaller or absent on a better path, and another route could be easier. Without the hump, the barrier would be the reference's own height.", "The path has a gap at every point that was calculated.", "Another reference, in space group C2/c, lies 102 meV per atom above the crystal. Its unrelaxed path's barrier is 102 meV per atom. By that route the polarisation would be 3.7 μC/cm² along [1 0 0.45], since other atoms end in other places, and so more or less charge is carried across the crystal.", "The search went on to far references, which take a large shear, or a shift of over 1.2 Å for some atom or 0.56 Å as a root mean square, but any that DFT was given couldn't be relaxed, or changed too far as it relaxed.", "The remaining notes are on the crystal's structure and ground state.", "Another structure of this formula, one from the Materials Project in space group Cmcm, lies 51 meV per atom below the crystal."]}, "run_times": {"this_property": ["r²SCAN relaxation, 8 runs (14 atoms): from 4 s (45 k-points, 2 steps) to 41 s (48 k-points, 21 steps) on 16 vCPUs, summing to 1.7 min.", "r²SCAN single point, 3 runs (14 atoms): from 8 s (210 k-points) to 29 s (192 k-points) on 16 vCPUs, summing to 53 s.", "r²SCAN single point (14 atoms, 144 k-points): 32 s on 4 vCPUs (Intel Xeon).", "r²SCAN single point with band energies, 2 runs (14 atoms, 45 k-points): 12 s (bands at 106 k-points) and 14 s (bands at 108 k-points) on 16 vCPUs (Intel Xeon).", "r²SCAN single point with band energies, 4 runs (14 atoms, 45 k-points): from 8 s (bands at 10 k-points) to 12 s (bands at 30 k-points) on 4 vCPUs (AMD EPYC), summing to 37 s.", "r²SCAN single point with Berry-phase polarisation, 13 runs (14 atoms, 75 k-points): 11 to 34 s each on 4 vCPUs, summing to 5.9 min.", "The learned potential PET-OMat, screening of polarisation-switching paths (14 atoms, 3 paths): 24 s on 4 vCPUs (AMD EPYC).", "Together these used 78 vCPU-minutes."]}}